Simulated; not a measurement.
{"fragment": "HI", "formula": "HI", "covered_by": "PhEt*, 3 in the cell, or 1.7 a nm²", "abbreviations": {"PhEt": "ethylbenzene, C8H10"}, "face": "Mo(110)", "about": "Part of a network of reactions for the thermal atomic layer deposition of Mo on itself. The slab was cut from the crystal at rev-vdW-DF2's lattice (a = 3.149 Å), and is 6.7 Å thick, with its lowest 50% of atoms held. In rev-vdW-DF2's tests of this slab with Cl, CO and an adatom, a finer k-mesh than the energies' moved an energy of adsorption by up to 0.03 eV (1.5%), a wider cell (where the site was the same) by 0.02 eV (0.8%), and more held layers by 0.02 eV (0.9%), where the percentages are of those energies' mean size. ", "method": "Plane-wave PAW DFT in our DFT code. rev-vdW-DF2 made the structures and vibrations, from starts that learned potentials proposed, and r²SCAN+rVV10, optB88-vdW and RPBE are single points on those structures. optB88-vdW is close kin to rev-vdW-DF2, so their agreement shows little. RPBE has no dispersion, so it binds large fragments too weakly, to the slab and to each other. A star marks what is adsorbed. Energies are electronic, with no zero-point energy unless they say so. PET-MAD ran with D3 dispersion. The slab is Mo100, with its lowest 50 atoms held, in a cell of 1.75 nm² by 25 Å, with a dipole correction. Its k-mesh is 2×2 shifted for structures and 3×3 for energies, which are extrapolated from a Gaussian smearing of 0.2 eV. Each energy had a search for lower electronic states. rev-vdW-DF2's also tested for a magnet, and the other methods have spin only where it found one. In a bond or a structure the slab's atoms are marked (s) and the layer's (l), and z is from the slab's highest atom under the layer alone. Atoms count as bonded within 1.22 times the sum of their covalent radii plus 0.1 Å, and hollows of different stacking aren't told apart. Wavenumbers are with the slab held still, so by the reduced mass the stretch of a bond to one of its atoms is too low, by up to about half where that atom is much the lighter. The layer is held still too, so the stretch of a heavy atom's bond to one of its light atoms can be several times too low. The layer's copies are spectators, and whatever the equation names is added to them. Every structure has that same count, which stay whole on the slab but are arranged anew, and its energy is taken against the layer alone, as its own search arranged it, which needn't be the lowest way. What is added can squeeze the spectators into the rest of a small cell, which can cost more than on a wide face at this coverage. Only a metal atom that is added, bare or in a complex, may bond to spectators, and not if one of its ligands is their like. Any other bond to one counts as another species, and so as another step. Whether such a layer would form, or last at a process's temperature, isn't tested here.", "the_layer_alone_in_rev-vdW-DF2": {"copies_by_their_bonds": {"C to 1 Mo (×3); C to 2 Mo (×2); C to 3 Mo": 3}}, "known_errors": ["Against 9 binding energies of H, O and small molecules on Ru, Rh and Ir, derived from measurements, the mean absolute error was 0.33 eV (29% of the mean size) in rev-vdW-DF2, 0.49 (43%) in r²SCAN+rVV10, 0.33 (29%) in optB88-vdW and 0.29 (25%) in RPBE. In rev-vdW-DF2, all of them were too strong. RPBE's error is mostly that of NH₃ and two alkanes, which it binds too weakly or not at all. In rev-vdW-DF2, 7 differences between them of over 0.2 eV (0.61 on average) were 25% off, and 100% had the right sign. So rev-vdW-DF2 missed our pass mark (0.2 eV and 25%, with differences under 50% off and 85% right in sign). Trends between faces are barely tested. No measured case had a halogen, a precursor or a large ligand, or was on Mo or a compound.", "That check is of clean faces. Among spectators only two values were checked, water's binding among O on Ru and CO's barrier to burning among O on Rh (with 0.44 of a layer, against the measured 0.5), and the mean absolute error was 0.18 eV (20% of the mean size) in rev-vdW-DF2, 0.33 (37%) in r²SCAN+rVV10, 0.18 (21%) in optB88-vdW and 0.27 (30%) in RPBE. These are too few for a pass.", "A lower arrangement may exist. A fragment that is no step's reactant has seldom had such a start.", "Of 161 random states and tops on covered faces, a search twice as long from another seed found one lower by over 0.1 eV for 29 (18%), by 1.12 eV at most, and only a higher one for 25. It found one for 1 of the 2 that had none.", "In 14 random cases with no spin in the narrower cells, VASP's r²SCAN+rVV10 gave the saddles' heights over their two ends within 0.008 eV of this program's on average (1.0% of their mean size), and 0.04 eV at worst."], "search": "The learned potential PET-MAD relaxed 73 starts, and then 32 changes to the lowest. Some were set aside, as it broke up (24 starts). Another learned potential relaxed the lowest again. DFT relaxed 4 of the proposed structures.", "reaction": "HI(g) → HI*", "its_energy_eV": {"covered": {"rev-vdW-DF2": -0.86, "r²SCAN+rVV10": -0.93, "optB88-vdW": -0.86, "RPBE": 0.0, "range": "0.93 eV, 140% of their mean size (0.07 eV without RPBE)", "signs": "too near zero to tell"}, "clean": {"rev-vdW-DF2": -0.91, "r²SCAN+rVV10": -1.01, "optB88-vdW": -0.89, "RPBE": -0.32}}, "rise_from_the_clean_face_eV": {"rev-vdW-DF2": 0.06, "r²SCAN+rVV10": 0.07, "optB88-vdW": 0.03, "RPBE": 0.31, "range": "0.28 eV, 238% of their mean size (0.04 eV without RPBE)", "signs": "too near zero to tell"}, "in_rev-vdW-DF2": {"bonded": "I to 3 Mo", "bonded_on_the_clean_face": "I to 2 Mo", "bonds_to_the_slab_Å": {"I1–Mo(s)": [2.81, 2.9, 3.27]}, "own_bonds_Å": {"I1–H2": 1.84}, "bader_charge_e": -0.29, "bader_charges_e": {"I1": -0.1, "H2": -0.19}, "work_function_eV": {"the_layer_alone": 3.58, "with_it": 3.61}, "wavenumbers_cm-1": "49 56 101 286 422 1104", "to_the_nearest_spectators_Å": ["I1–H(l) 3.18", "I1–H(l) 3.40", "I1–H(l) 3.42"], "structure_Å": "I1 0.00 0.00 2.31; H2 1.35 0.35 3.50; Mo(s) -1.72 -1.19 -0.20; Mo(s) 1.05 -1.22 -0.11; Mo(s) 0.12 1.39 -0.13; H(l) 2.92 -1.22 2.60; H(l) -2.36 2.44 2.44; H(l) -2.68 -2.07 2.81"}, "notes": ["Some of the clean face's values are from a cell of another width."], "doubts": ["Some of these results are doubtful; see the notes after them."], "notes_on_the_results": {"doubts": ["In rev-vdW-DF2 1 of 5 starts of HI* on the clean face didn't stay as they were. The lowest of those became H* + I*, 2.49 eV below the given state, which may be short-lived."]}, "run_times": ["a search for a fragment's layers with the learned potential PET-MAD (226 atoms): 3,383 s on 16 vCPUs (AMD EPYC).", "anneals by molecular dynamics, and relaxations with a learned potential, and not DFT (154 atoms): 136 s on one shared H100.", "relaxations with a learned potential, and not DFT, 2 runs (154 to 156 atoms): 2 s each on one shared H100.", "rev-vdW-DF2 relaxation of a slab in our DFT code, 9 runs (154 to 156 atoms): 256 to 879 s each on 16 vCPUs (AMD EPYC, Intel Xeon).", "a run of our DFT code that needed more memory, 3 runs (154 to 156 atoms): 186 to 329 s each on 16 vCPUs (AMD EPYC).", "rev-vdW-DF2 single point on a slab in our DFT code, with a search for lower electronic states, 3 runs (154 to 156 atoms): 259 to 327 s each on 32 vCPUs (AMD EPYC, Intel Xeon).", "a search for a fragment's poses with the learned potential PET-MAD (102 atoms): 227 s on 16 vCPUs (Intel Xeon).", "a search for a fragment's poses among spectators with the learned potential PET-MAD (156 atoms): 611 s on 16 vCPUs (AMD EPYC).", "rev-vdW-DF2 single point on a slab in our DFT code, with a search for lower electronic states, 2 runs (154 atoms): 61 to 548 s each on 16 vCPUs (AMD EPYC).", "r²SCAN+rVV10 single point on a slab in our DFT code, with a search for lower electronic states, 2 runs (154 to 156 atoms): 288 to 332 s each on 16 vCPUs (AMD EPYC).", "optB88-vdW single point on a slab in our DFT code, with a search for lower electronic states, 2 runs (154 to 156 atoms): 117 to 120 s each on 16 vCPUs (AMD EPYC).", "RPBE single point on a slab in our DFT code, with a search for lower electronic states, 2 runs (154 to 156 atoms): 88 to 112 s each on 16 vCPUs (AMD EPYC).", "rev-vdW-DF2 force constants of an adsorbate by finite differences in our DFT code (156 atoms): 428 s on 16 vCPUs (AMD EPYC)."]}